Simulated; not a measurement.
{"material": "Pt₂Ge on diamond(001)", "family": "contacts to diamond", "design": {"semiconductor": "diamond", "face": "(001)", "contact": "Pt2Ge", "termination": null}, "name": "Pt₂Ge on diamond(001)", "semiconductor": "diamond", "semiconductor_face": "(001)", "contact": "Pt2Ge", "contact_structure": "Fe₂P type", "contact_space_group": "P-62m", "spin": "none, so any magnetic order is left out", "terminating_element": null, "segregated_element": null, "method": "Periodic cells of alternating semiconductor and contact, each with two interfaces and its own orientation of the contact, which takes the strain. The learned potential PET-MAD chose each cell's endings and arrangement. Our DFT code then relaxed all but the semiconductor's middle in r²SCAN (PAW, 480 eV). A barrier joins r²SCAN's Fermi level to the bulk's HSE06 band edges through the electrostatic potential in that middle, with spin–orbit coupling in the valence edge. It and the interface energy are means of the cell's two interfaces. The interface energy is against the bulk semiconductor and the strained contact, whose strain energy is the learned potential's, at the chemical potentials given, which are in the middle of any range that is left free, and against the pure element for any added atoms. That with no reservoir has each cell at the potentials that favour it least, of those that the two crystals allow. A relaxation has settled once its forces are under 0.12 eV/Å and the next step promises under 0.03 eV, or once they are under 0.35 eV/Å and two steps have gained under 0.03 eV.", "check_against_measurements": {"summary": "This method failed its comparison with measurements on such contacts. Against published hole barriers of 38 contacts on bare or terminated diamond, it was 0.62 eV off (root mean square), and 0.31 eV too high on average. The difference between two contacts or terminations was 0.66 eV off, which ties with the 0.67 eV of predicting none. Compounds and interface energies are unchecked. That comparison came before terminated faces were made to keep their order, and a rerun of most of those cases was no better. The calculated gap is 5.30 eV, against a measured 5.47 (as quoted by Baumann and Nemanich, Journal of Applied Physics 83, 2072, 1998). So these values are this method's, and aren't known to be a real contact's.", "properties": {}}, "notes": ["every interface is clean and at 0 K; the search lets the outer 3 to 4 Å of each crystal mix, which for a reactive metal can take up most or all of the contact, as that may be only 11 Å thick", "the search is short and can miss the lowest arrangement, and the barriers have no image lowering or band bending", "the k-mesh is shifted to leave out the zone's centre, so states at a band's very edge aren't sampled; a negative barrier means that the Fermi level lies in the band, and its size is rough", "VASP supplied the band edges' small steps from the k-mesh to the true extrema, and the spin–orbit shift"], "electron_barrier_eV": 4.56, "hole_barrier_eV": 0.74, "hse06_band_gap_eV": 5.3, "interface_energy_J_per_m2": 3.91, "interface_energy_with_no_reservoir_J_per_m2": 3.91, "values_are": "means over the cells", "cells_without_a_result": 0, "barrier_standard_error_eV": 0.1, "barrier_standard_error_is": "from the 0.14 eV by which such a contact's cells usually scatter", "chemical_potentials_against_the_elements_eV": {"C": 0.0, "Pt": -0.27, "Ge": -0.54}, "cells": [{"contact_face": "(10-10)", "contact_strains_percent": [6.1, -0.2], "area_angstrom2": 50.7, "formula": "C176Ge16Pt32", "electron_barrier_eV": 4.54, "hole_barrier_eV": 0.75, "interface_energy_J_per_m2": 4.05, "rough_electron_barriers_at_the_semiconductors_upper_and_lower_faces_from_the_field_in_its_middle_eV": [4.6, 4.48], "k_mesh": [4, 4, 1], "largest_force_eV_per_angstrom": 0.171, "relaxation_settled": true, "thickest_mixed_layer_angstrom": 0.0, "contact_atoms": 48, "contact_atoms_over_3.6_angstrom_from_the_semiconductors": 33, "structure_from_the_learned_potential": {"lattice_angstrom": [[5.035, 5.035, 0.0], [-5.035, 5.035, 0.0], [-2.767, -0.87, 35.175]], "species": ["Pt", "Ge", "Ge", "Pt", "Pt", "Pt", "Pt", "Ge", "Pt", "Pt", "Pt", "Ge", "C", "C", "C", "C", "C", "C", "C", "C", "C", "C", "C", "C", "C", "C", "C", "C", "C", "C", "C", "C", "C", "C", "C", "C", "C", "C", "C", "C", "C", "C", "C", "C", "C", "C", "C", "C", "C", "C", "C", "C", "C", "C", "C", "C", "C", "C", "C", "C", "C", "C", "C", "C", "C", "C", "C", "C", "C", "C", "C", "C", "C", "C", "C", "C", "C", "C", "C", "C", "C", "C", "C", "C", "C", "C", "C", "C", "C", "C", "C", "C", "C", "C", "C", "C", "C", "C", "C", "C", "C", "C", "C", "C", "C", "C", "C", "C", "C", "C", "C", "C", "C", "C", "C", "C", "C", "C", "C", "C", "C", "C", "C", "C", "C", "C", "C", "C", "C", "C", "C", "C", "C", "C", "C", "C", "C", "C", "C", "C", "C", "C", "C", "C", "C", "C", "C", "C", "C", "C", "C", "C", "C", "C", "C", "C", "C", "C", "C", "C", "C", "C", "C", "C", "C", "C", "C", "C", "C", "C", "C", "C", "C", "C", "C", "C", "C", "C", "C", "C", "C", "C", "C", "C", "C", "C", "C", "C", "Ge", "Ge", "Pt", "Pt", "Pt", "Pt", "Pt", "Pt", "Ge", "Ge", "Pt", "Pt", "Pt", "Pt", "Ge", "Ge", "Pt", "Pt", "Pt", "Pt", "Ge", "Ge", "Pt", "Pt", "Pt", "Pt", "Ge", "Ge", "Pt", "Pt", "Pt", "Pt", "Ge", "Ge", "Pt", "Pt"], "cartesian_positions_angstrom": [[-4.64, 4.789, -14.054], [-1.345, 5.97, -13.451], [1.076, 3.14, -13.412], [-1.503, 3.229, -13.325], [2.744, 5.03, -13.088], [0.864, 7.218, -12.953], [-0.027, 1.39, -11.742], [-0.38, 8.886, -11.669], [0.189, 4.931, -11.599], [-2.545, 5.164, -11.472], [2.353, 2.881, -11.234], [2.651, 7.164, -11.202], [-2.508, 3.751, -9.88], [-2.528, 6.341, -9.837], [-0.018, 9.275, -9.709], [-0.003, 0.821, -9.712], [2.518, 5.841, -9.668], [2.517, 4.212, -9.667], [0.02, 5.782, -9.664], [0.011, 4.264, -9.639], [-1.272, 6.262, -8.968], [-1.279, 3.813, -8.965], [-3.76, 3.808, -8.987], [-3.767, 6.265, -8.944], [1.262, 6.193, -8.881], [3.784, 6.192, -8.877], [3.779, 3.882, -8.879], [1.262, 3.871, -8.863], [-1.244, 7.57, -8.086], [-1.251, 2.502, -8.08], [1.243, 7.539, -8.087], [1.243, 2.533, -8.062], [-1.315, 5.037, -7.975], [-3.724, 5.031, -7.992], [3.794, 5.034, -7.895], [1.264, 5.036, -7.882], [2.521, 2.522, -7.161], [2.515, 7.543, -7.171], [-0.001, 7.543, -7.16], [-0.006, 2.514, -7.15], [-5.001, 5.026, -7.089], [-2.521, 5.028, -7.095], [-0.022, 5.038, -7.08], [2.527, 5.043, -7.051], [-2.523, 6.303, -6.24], [-2.523, 3.756, -6.24], [-0.009, 6.301, -6.219], [0.015, 1.258, -6.23], [0.016, 8.796, -6.234], [2.53, 6.308, -6.214], [-0.009, 3.768, -6.227], [2.526, 3.772, -6.219], [-3.774, 6.304, -5.332], [-1.268, 6.301, -5.343], [1.266, 6.306, -5.336], [-1.245, 1.272, -5.328], [1.262, 3.768, -5.338], [-1.25, 8.798, -5.335], [-1.264, 3.767, -5.34], [-3.774, 3.762, -5.337], [-3.774, 5.03, -4.451], [-1.265, 5.035, -4.454], [1.257, 5.037, -4.454], [1.258, 2.522, -4.442], [3.78, 5.034, -4.452], [-1.258, 2.522, -4.442], [-1.252, 7.546, -4.448], [1.257, 7.551, -4.444], [0.0, 0.0, -3.561], [0.0, 2.518, -3.561], [-2.518, 2.518, -3.561], [-2.518, 5.036, -3.561], [2.518, 2.518, -3.561], [2.518, 5.036, -3.561], [0.0, 5.036, -3.561], [0.0, 7.553, -3.561], [0.0, 1.259, -2.67], [0.0, 3.777, -2.67], [-2.518, 3.777, -2.67], [-2.518, 6.294, -2.67], [2.518, 3.777, -2.67], [2.518, 6.294, -2.67], [0.0, 6.294, -2.67], [0.0, 8.812, -2.67], [-3.777, 3.777, -1.78], [1.259, 1.259, -1.78], [-1.259, 1.259, -1.78], [-1.259, 3.777, -1.78], [-1.259, 6.294, -1.78], [3.777, 3.777, -1.78], [1.259, 3.777, -1.78], [1.259, 6.294, -1.78], [-3.777, 5.036, -0.89], [1.259, 2.518, -0.89], [-1.259, 2.518, -0.89], [-1.259, 5.036, -0.89], [-1.259, 7.553, -0.89], [3.777, 5.036, -0.89], [1.259, 5.036, -0.89], [1.259, 7.553, -0.89], [-2.518, 2.518, 0.0], [-2.518, 5.036, 0.0], [0.0, 0.0, 0.0], [0.0, 2.518, 0.0], [0.0, 5.036, 0.0], [0.0, 7.553, 0.0], [2.518, 2.518, 0.0], [2.518, 5.036, 0.0], [-2.518, 3.777, 0.89], [-2.518, 6.294, 0.89], [0.0, 1.259, 0.89], [0.0, 3.777, 0.89], [0.0, 6.294, 0.89], [0.0, 8.812, 0.89], [2.518, 3.777, 0.89], [2.518, 6.294, 0.89], [-1.259, 1.259, 1.78], [-1.259, 3.777, 1.78], [-3.777, 3.777, 1.78], [1.259, 1.259, 1.78], [1.259, 3.777, 1.78], [1.259, 6.294, 1.78], [-1.259, 6.294, 1.78], [3.777, 3.777, 1.78], [-1.259, 2.518, 2.67], [-1.259, 5.036, 2.67], [-3.777, 5.036, 2.67], [1.259, 2.518, 2.67], [1.259, 5.036, 2.67], [1.259, 7.553, 2.67], [-1.259, 7.553, 2.67], [3.777, 5.036, 2.67], [0.0, 0.0, 3.561], [0.0, 2.518, 3.561], [-2.518, 2.518, 3.561], [-2.518, 5.036, 3.561], [2.518, 2.518, 3.561], [2.518, 5.036, 3.561], [0.0, 5.036, 3.561], [0.0, 7.553, 3.561], [-0.008, 1.262, 4.448], [-0.003, 3.778, 4.448], [-2.524, 3.778, 4.448], [-2.515, 6.294, 4.446], [2.523, 3.775, 4.448], [2.517, 6.293, 4.45], [0.009, 6.295, 4.45], [-0.0, 8.809, 4.453], [-1.245, 6.291, 5.333], [1.246, 1.264, 5.33], [-1.275, 3.778, 5.336], [1.27, 3.767, 5.33], [1.248, 8.815, 5.344], [3.763, 6.289, 5.344], [1.274, 6.291, 5.348], [-1.248, 8.816, 5.346], [-1.3, 2.516, 6.222], [-3.81, 5.041, 6.218], [-1.258, 5.038, 6.218], [1.26, 2.516, 6.223], [-1.223, 7.55, 6.217], [1.285, 5.024, 6.218], [3.77, 5.035, 6.264], [1.245, 7.553, 6.256], [-2.579, 5.053, 7.07], [-0.068, 2.542, 7.072], [0.06, 5.014, 7.076], [-2.45, 7.541, 7.075], [2.52, 5.015, 7.163], [-2.541, 2.536, 7.16], [0.006, 7.529, 7.173], [-0.013, 0.017, 7.159], [-2.526, 6.297, 7.957], [-0.007, 3.776, 7.966], [-0.023, 1.343, 8.021], [0.023, 6.207, 8.034], [-2.54, 3.86, 8.028], [2.535, 3.702, 8.034], [2.522, 6.284, 8.089], [0.003, 8.804, 8.093], [1.261, 1.698, 8.795], [-1.256, 4.217, 8.8], [-1.274, 5.891, 8.797], [1.246, 3.373, 8.805], [-1.245, 1.347, 8.933], [-3.765, 3.864, 8.936], [1.259, 6.209, 8.95], [-1.264, 8.725, 8.953], [-1.331, 2.904, 10.335], [-3.852, 5.424, 10.334], [1.145, 4.649, 10.406], [-1.366, 7.154, 10.408], [3.826, 5.011, 10.488], [1.31, 7.529, 10.486], [0.073, 1.933, 12.111], [-2.451, 4.45, 12.11], [2.136, 3.427, 12.404], [-0.408, 5.936, 12.445], [-0.357, 8.504, 12.642], [2.112, 6.021, 12.65], [0.0, 3.985, 13.986], [-2.537, 6.524, 13.981], [-1.694, 2.242, 14.272], [-4.197, 4.74, 14.273], [0.275, 6.712, 14.826], [2.858, 4.24, 14.737], [-2.233, 4.249, 15.754], [0.28, 1.698, 15.731], [0.873, 4.676, 16.203], [-1.742, 7.26, 16.218], [2.606, 6.493, 16.528], [0.056, 9.025, 16.526], [0.118, 6.531, 17.994], [2.579, 3.969, 18.091], [-3.027, 3.42, 18.038], [-0.502, 0.897, 18.064], [-0.388, 3.547, 17.925], [-2.903, 6.118, 18.003], [2.498, 6.415, 19.655], [0.032, 9.028, 19.667], [0.686, 4.707, 19.798], [-1.513, 7.02, 19.843], [-2.163, 4.307, 20.185], [0.361, 1.921, 20.163]]}, "structure_relaxed_in_r2scan": {"lattice_angstrom": [[5.035, 5.035, 0.0], [-5.035, 5.035, 0.0], [-2.828, -0.868, 35.257]], "species": ["Pt", "Ge", "Ge", "Pt", "Pt", "Pt", "Pt", "Ge", "Pt", "Pt", "Pt", "Ge", "C", "C", "C", "C", "C", "C", "C", "C", "C", "C", "C", "C", "C", "C", "C", "C", "C", "C", "C", "C", "C", "C", "C", "C", "C", "C", "C", "C", "C", "C", "C", "C", "C", "C", "C", "C", "C", "C", "C", "C", "C", "C", "C", "C", "C", "C", "C", "C", "C", "C", "C", "C", "C", "C", "C", "C", "C", "C", "C", "C", "C", "C", "C", "C", "C", "C", "C", "C", "C", "C", "C", "C", "C", "C", "C", "C", "C", "C", "C", "C", "C", "C", "C", "C", "C", "C", "C", "C", "C", "C", "C", "C", "C", "C", "C", "C", "C", "C", "C", "C", "C", "C", "C", "C", "C", "C", "C", "C", "C", "C", "C", "C", "C", "C", "C", "C", "C", "C", "C", "C", "C", "C", "C", "C", "C", "C", "C", "C", "C", "C", "C", "C", "C", "C", "C", "C", "C", "C", "C", "C", "C", "C", "C", "C", "C", "C", "C", "C", "C", "C", "C", "C", "C", "C", "C", "C", "C", "C", "C", "C", "C", "C", "C", "C", "C", "C", "C", "C", "C", "C", "C", "C", "C", "C", "C", "C", "Ge", "Ge", "Pt", "Pt", "Pt", "Pt", "Pt", "Pt", "Ge", "Ge", "Pt", "Pt", "Pt", "Pt", "Ge", "Ge", "Pt", "Pt", "Pt", "Pt", "Ge", "Ge", "Pt", "Pt", "Pt", "Pt", "Ge", "Ge", "Pt", "Pt", "Pt", "Pt", "Ge", "Ge", "Pt", "Pt"], "cartesian_positions_angstrom": [[-4.374, 4.814, -14.006], [-1.323, 5.993, -13.443], [1.091, 3.269, -13.407], [-1.544, 3.115, -13.354], [2.912, 5.0, -13.152], [0.873, 7.172, -12.902], [-0.005, 1.407, -11.749], [-0.354, 8.878, -11.668], [0.174, 4.846, -11.618], [-2.551, 5.16, -11.487], [2.397, 2.873, -11.281], [2.654, 7.177, -11.158], [-2.521, 3.746, -9.867], [-2.525, 6.346, -9.839], [-0.021, 9.271, -9.716], [-0.0, 0.825, -9.718], [2.519, 5.844, -9.687], [2.519, 4.196, -9.682], [0.015, 5.768, -9.666], [0.001, 4.266, -9.639], [-1.276, 6.262, -8.977], [-1.288, 3.81, -8.962], [-3.77, 3.81, -8.978], [-3.764, 6.266, -8.95], [1.265, 6.191, -8.892], [3.783, 6.198, -8.889], [3.779, 3.872, -8.881], [1.262, 3.867, -8.873], [-1.246, 7.568, -8.089], [-1.251, 2.501, -8.088], [1.248, 7.536, -8.096], [1.244, 2.533, -8.076], [-1.314, 5.037, -7.984], [-3.735, 5.032, -7.991], [3.786, 5.036, -7.902], [1.26, 5.034, -7.888], [2.518, 2.52, -7.167], [2.518, 7.548, -7.174], [0.002, 7.55, -7.173], [-0.004, 2.519, -7.163], [-5.013, 5.035, -7.09], [-2.523, 5.036, -7.099], [-0.024, 5.036, -7.086], [2.522, 5.036, -7.048], [-2.519, 6.306, -6.238], [-2.522, 3.763, -6.242], [-0.012, 6.306, -6.236], [0.009, 1.27, -6.234], [0.012, 8.798, -6.238], [2.519, 6.308, -6.22], [-0.012, 3.765, -6.231], [2.521, 3.763, -6.218], [-3.775, 6.304, -5.344], [-1.262, 6.306, -5.344], [1.255, 6.305, -5.342], [-1.255, 1.27, -5.337], [1.256, 3.768, -5.338], [-1.252, 8.798, -5.34], [-1.265, 3.766, -5.345], [-3.775, 3.767, -5.344], [-3.775, 5.036, -4.454], [-1.261, 5.036, -4.457], [1.258, 5.038, -4.453], [1.258, 2.516, -4.448], [3.779, 5.033, -4.454], [-1.258, 2.52, -4.447], [-1.257, 7.551, -4.446], [1.258, 7.554, -4.449], [0.0, 0.0, -3.561], [0.0, 2.518, -3.561], [-2.518, 2.518, -3.561], [-2.518, 5.036, -3.561], [2.518, 2.518, -3.561], [2.518, 5.036, -3.561], [0.0, 5.036, -3.561], [0.0, 7.553, -3.561], [0.0, 1.259, -2.67], [0.0, 3.777, -2.67], [-2.518, 3.777, -2.67], [-2.518, 6.294, -2.67], [2.518, 3.777, -2.67], [2.518, 6.294, -2.67], [0.0, 6.294, -2.67], [0.0, 8.812, -2.67], [-3.777, 3.777, -1.78], [1.259, 1.259, -1.78], [-1.259, 1.259, -1.78], [-1.259, 3.777, -1.78], [-1.259, 6.294, -1.78], [3.777, 3.777, -1.78], [1.259, 3.777, -1.78], [1.259, 6.294, -1.78], [-3.777, 5.036, -0.89], [1.259, 2.518, -0.89], [-1.259, 2.518, -0.89], [-1.259, 5.036, -0.89], [-1.259, 7.553, -0.89], [3.777, 5.036, -0.89], [1.259, 5.036, -0.89], [1.259, 7.553, -0.89], [-2.518, 2.518, 0.0], [-2.518, 5.036, 0.0], [0.0, 0.0, 0.0], [0.0, 2.518, 0.0], [0.0, 5.036, 0.0], [0.0, 7.553, 0.0], [2.518, 2.518, 0.0], [2.518, 5.036, 0.0], [-2.518, 3.777, 0.89], [-2.518, 6.294, 0.89], [0.0, 1.259, 0.89], [0.0, 3.777, 0.89], [0.0, 6.294, 0.89], [0.0, 8.812, 0.89], [2.518, 3.777, 0.89], [2.518, 6.294, 0.89], [-1.259, 1.259, 1.78], [-1.259, 3.777, 1.78], [-3.777, 3.777, 1.78], [1.259, 1.259, 1.78], [1.259, 3.777, 1.78], [1.259, 6.294, 1.78], [-1.259, 6.294, 1.78], [3.777, 3.777, 1.78], [-1.259, 2.518, 2.67], [-1.259, 5.036, 2.67], [-3.777, 5.036, 2.67], [1.259, 2.518, 2.67], [1.259, 5.036, 2.67], [1.259, 7.553, 2.67], [-1.259, 7.553, 2.67], [3.777, 5.036, 2.67], [0.0, 0.0, 3.561], [0.0, 2.518, 3.561], [-2.518, 2.518, 3.561], [-2.518, 5.036, 3.561], [2.518, 2.518, 3.561], [2.518, 5.036, 3.561], [0.0, 5.036, 3.561], [0.0, 7.553, 3.561], [-0.006, 1.261, 4.45], [0.001, 3.777, 4.447], [-2.524, 3.779, 4.452], [-2.519, 6.294, 4.448], [2.524, 3.776, 4.451], [2.518, 6.293, 4.451], [0.007, 6.293, 4.45], [0.0, 8.811, 4.451], [-1.248, 6.295, 5.331], [1.247, 1.262, 5.334], [-1.269, 3.778, 5.332], [1.27, 3.773, 5.333], [1.246, 8.81, 5.347], [3.764, 6.291, 5.346], [1.272, 6.296, 5.346], [-1.245, 8.813, 5.346], [-1.287, 2.519, 6.22], [-3.804, 5.039, 6.222], [-1.258, 5.039, 6.213], [1.26, 2.52, 6.218], [-1.232, 7.549, 6.223], [1.286, 5.03, 6.22], [3.775, 5.033, 6.26], [1.257, 7.551, 6.259], [-2.572, 5.055, 7.075], [-0.056, 2.537, 7.073], [0.056, 5.02, 7.081], [-2.461, 7.54, 7.082], [2.523, 5.015, 7.16], [-2.524, 2.533, 7.153], [0.006, 7.534, 7.16], [-0.007, 0.015, 7.156], [-2.52, 6.298, 7.962], [-0.002, 3.778, 7.962], [-0.023, 1.333, 8.021], [0.02, 6.223, 8.036], [-2.538, 3.851, 8.02], [2.537, 3.706, 8.039], [2.525, 6.281, 8.082], [0.001, 8.798, 8.086], [1.259, 1.693, 8.793], [-1.257, 4.212, 8.794], [-1.278, 5.901, 8.803], [1.24, 3.387, 8.803], [-1.25, 1.348, 8.92], [-3.767, 3.87, 8.915], [1.262, 6.208, 8.938], [-1.26, 8.725, 8.946], [-1.369, 2.866, 10.272], [-3.898, 5.386, 10.267], [1.091, 4.655, 10.443], [-1.414, 7.168, 10.445], [3.795, 5.013, 10.514], [1.282, 7.532, 10.494], [0.201, 2.223, 12.003], [-2.388, 4.725, 12.032], [2.344, 3.565, 12.399], [-0.247, 6.017, 12.438], [-0.159, 8.665, 12.635], [2.259, 6.203, 12.653], [0.044, 4.044, 14.055], [-2.53, 6.617, 14.05], [-1.542, 2.236, 14.382], [-4.112, 4.785, 14.395], [0.321, 6.809, 14.773], [2.943, 4.36, 14.705], [-2.13, 4.339, 15.853], [0.406, 1.79, 15.938], [0.927, 4.788, 16.198], [-1.683, 7.341, 16.234], [2.654, 6.601, 16.588], [0.138, 9.058, 16.595], [0.183, 6.58, 18.032], [2.668, 4.111, 18.007], [-2.918, 3.52, 18.099], [-0.456, 0.934, 18.143], [-0.257, 3.691, 18.004], [-2.738, 6.324, 18.152], [2.575, 6.505, 19.747], [0.191, 9.074, 19.717], [0.921, 4.675, 19.887], [-1.266, 7.009, 20.035], [-1.999, 4.452, 20.191], [0.394, 1.946, 20.21]]}}, {"contact_face": "(10-11)", "contact_strains_percent": [6.1, 4.4], "area_angstrom2": 50.7, "formula": "C152Ge13Pt26", "electron_barrier_eV": 4.57, "hole_barrier_eV": 0.72, "interface_energy_J_per_m2": 3.77, "rough_electron_barriers_at_the_semiconductors_upper_and_lower_faces_from_the_field_in_its_middle_eV": [4.63, 4.52], "k_mesh": [4, 4, 1], "largest_force_eV_per_angstrom": 0.276, "relaxation_settled": true, "thickest_mixed_layer_angstrom": 0.0, "contact_atoms": 39, "contact_atoms_over_3.6_angstrom_from_the_semiconductors": 24, "structure_from_the_learned_potential": {"lattice_angstrom": [[-5.035, 5.035, 0.0], [-2.518, -7.553, 0.0], [-0.163, 4.314, 29.87]], "species": ["Ge", "Pt", "Ge", "Pt", "Ge", "Pt", "Pt", "Pt", "Pt", "Pt", "Ge", "C", "C", "C", "C", "C", "C", "C", "C", "C", "C", "C", "C", "C", "C", "C", "C", "C", "C", "C", "C", "C", "C", "C", "C", "C", "C", "C", "C", "C", "C", "C", "C", "C", "C", "C", "C", "C", "C", "C", "C", "C", "C", "C", "C", "C", "C", "C", "C", "C", "C", "C", "C", "C", "C", "C", "C", "C", "C", "C", "C", "C", "C", "C", "C", "C", "C", "C", "C", "C", "C", "C", "C", "C", "C", "C", "C", "C", "C", "C", "C", "C", "C", "C", "C", "C", "C", "C", "C", "C", "C", "C", "C", "C", "C", "C", "C", "C", "C", "C", "C", "C", "C", "C", "C", "C", "C", "C", "C", "C", "C", "C", "C", "C", "C", "C", "C", "C", "C", "C", "C", "C", "C", "C", "C", "C", "C", "C", "C", "C", "C", "C", "C", "C", "C", "C", "C", "C", "C", "C", "C", "C", "C", "C", "C", "C", "C", "C", "C", "C", "C", "C", "C", "Ge", "Pt", "Pt", "Pt", "Ge", "Pt", "Ge", "Pt", "Pt", "Pt", "Pt", "Ge", "Pt", "Ge", "Ge", "Pt", "Pt", "Pt", "Pt", "Pt", "Ge", "Pt", "Ge", "Ge", "Pt", "Pt", "Pt", "Pt"], "cartesian_positions_angstrom": [[-6.422, -1.662, -11.833], [-4.997, -4.791, -11.973], [-3.393, 0.413, -11.724], [-5.422, 2.713, -11.431], [-3.225, -3.702, -10.708], [-6.26, -3.223, -10.01], [-6.298, 0.086, -10.014], [-3.872, -1.566, -9.554], [-3.767, -5.923, -9.51], [-3.853, 1.389, -9.528], [-1.365, -1.553, -9.376], [-1.248, -0.002, -8.088], [-3.783, -0.022, -8.066], [-6.292, 0.513, -7.975], [-3.784, -2.924, -7.93], [-6.302, -3.039, -7.951], [-3.778, -4.626, -7.924], [-1.256, -2.893, -7.879], [-3.783, 2.888, -7.883], [-2.514, 0.001, -7.213], [-5.05, 4.971, -7.189], [-5.028, 0.061, -7.185], [-2.507, -4.934, -7.131], [-5.052, -2.629, -7.136], [-2.535, -2.612, -7.079], [-5.027, -4.956, -7.095], [-5.043, 2.517, -7.068], [-2.499, -6.29, -6.316], [-5.068, -1.272, -6.312], [-2.538, -1.278, -6.268], [-2.506, 1.271, -6.275], [-4.97, 1.261, -6.198], [-5.102, 3.764, -6.187], [-2.517, -3.781, -6.124], [-5.044, -3.782, -6.125], [-6.311, -1.266, -5.387], [-3.799, -1.263, -5.377], [-3.767, -6.3, -5.385], [-1.297, -1.263, -5.336], [-3.742, 1.259, -5.334], [-6.321, -3.787, -5.304], [-6.272, 1.259, -5.311], [-3.775, -3.778, -5.277], [-6.287, -0.01, -4.451], [-3.768, -0.006, -4.462], [-1.265, -0.001, -4.464], [-6.307, -2.524, -4.455], [-3.782, -2.515, -4.441], [-3.772, -5.046, -4.443], [-3.77, 2.513, -4.433], [-1.26, -2.516, -4.433], [-2.518, -5.036, -3.561], [-2.518, -2.518, -3.561], [-2.518, 0.0, -3.561], [-5.036, -2.518, -3.561], [-5.036, 0.0, -3.561], [-5.036, 2.518, -3.561], [-2.518, -7.553, -3.561], [-5.036, -5.036, -3.561], [-2.518, -3.777, -2.67], [-2.518, -1.259, -2.67], [-2.518, 1.259, -2.67], [-5.036, -1.259, -2.67], [-5.036, 1.259, -2.67], [-5.036, 3.777, -2.67], [-2.518, -6.294, -2.67], [-5.036, -3.777, -2.67], [-6.294, -1.259, -1.78], [-6.294, 1.259, -1.78], [-1.259, -1.259, -1.78], [-3.777, -3.777, -1.78], [-3.777, -1.259, -1.78], [-3.777, 1.259, -1.78], [-6.294, -3.777, -1.78], [-1.259, 1.259, -1.78], [-6.294, 0.0, -0.89], [-1.259, -2.518, -0.89], [-1.259, 0.0, -0.89], [-3.777, -2.518, -0.89], [-3.777, 0.0, -0.89], [-3.777, 2.518, -0.89], [-6.294, -2.518, -0.89], [-3.777, -5.036, -0.89], [-5.036, -2.518, 0.0], [-5.036, 0.0, 0.0], [-5.036, 2.518, 0.0], [-2.518, -5.036, 0.0], [-2.518, -2.518, 0.0], [-2.518, 0.0, 0.0], [-5.036, -5.036, 0.0], [-2.518, -7.553, 0.0], [-5.036, -1.259, 0.89], [-5.036, 1.259, 0.89], [-5.036, 3.777, 0.89], [-2.518, -3.777, 0.89], [-2.518, -1.259, 0.89], [-2.518, 1.259, 0.89], [-5.036, -3.777, 0.89], [-2.518, -6.294, 0.89], [-3.777, -3.777, 1.78], [-3.777, -1.259, 1.78], [-3.777, 1.259, 1.78], [-6.294, -1.259, 1.78], [-6.294, 1.259, 1.78], [-1.259, -1.259, 1.78], [-1.259, 1.259, 1.78], [-6.294, -3.777, 1.78], [-3.777, -2.518, 2.67], [-3.777, 0.0, 2.67], [-3.777, 2.518, 2.67], [-6.294, 0.0, 2.67], [-1.259, -2.518, 2.67], [-1.259, 0.0, 2.67], [-3.777, -5.036, 2.67], [-6.294, -2.518, 2.67], [-2.518, -5.036, 3.561], [-2.518, -2.518, 3.561], [-2.518, 0.0, 3.561], [-5.036, -2.518, 3.561], [-5.036, 0.0, 3.561], [-5.036, 2.518, 3.561], [-2.518, -7.553, 3.561], [-5.036, -5.036, 3.561], [-2.522, -6.292, 4.433], [-5.022, 1.254, 4.447], [-5.032, 3.772, 4.438], [-2.523, -3.768, 4.441], [-5.032, -1.268, 4.459], [-2.527, -1.246, 4.455], [-2.52, 1.265, 4.464], [-5.032, -3.791, 4.464], [-6.294, 1.263, 5.281], [-1.262, -1.232, 5.305], [-6.299, -1.282, 5.308], [-3.776, -6.259, 5.334], [-3.774, 3.74, 5.34], [-3.775, -3.754, 5.381], [-3.771, 1.246, 5.388], [-3.78, -1.259, 5.39], [-1.253, -2.505, 6.131], [-6.297, -0.004, 6.123], [-1.239, 0.069, 6.191], [-6.302, -2.588, 6.193], [-3.758, -5.01, 6.272], [-3.792, 2.492, 6.286], [-3.779, -0.02, 6.317], [-3.768, -2.49, 6.316], [-7.546, -2.517, 7.072], [-2.431, -5.022, 7.081], [-5.125, 2.506, 7.102], [-2.403, -2.502, 7.127], [-5.156, -0.015, 7.131], [-2.438, 0.023, 7.18], [-5.1, -2.53, 7.194], [-2.519, 2.506, 7.225], [-2.13, -6.294, 7.876], [-5.386, 3.788, 7.902], [-5.47, 1.245, 7.934], [-2.002, -1.247, 7.938], [-2.118, -3.772, 7.938], [-5.568, -1.263, 7.965], [-2.501, 1.243, 8.1], [-5.052, -3.783, 8.088], [-3.431, -6.178, 9.412], [-4.021, 3.815, 9.519], [-4.174, 1.228, 9.543], [-3.519, -3.703, 9.546], [-2.772, -1.077, 9.738], [-5.108, -1.366, 9.986], [-1.056, -3.285, 11.066], [-1.029, -0.389, 11.265], [-2.173, -5.419, 11.525], [-2.489, 2.438, 11.488], [-3.356, -2.167, 12.103], [-5.988, -2.727, 12.004], [-4.772, 2.757, 12.918], [-3.097, 0.368, 12.742], [-2.516, -3.868, 13.762], [-5.405, -0.268, 13.568], [-3.547, -6.115, 13.83], [-1.947, -1.361, 14.429], [-5.022, -3.136, 14.322], [-3.558, 1.332, 15.056], [-4.722, 3.6, 15.346], [-6.303, 1.283, 15.908], [-4.229, -1.086, 15.648], [-4.036, -5.362, 16.168], [-6.91, -1.624, 16.04], [-2.216, -0.165, 17.074], [-3.793, -3.095, 17.125], [-4.173, 2.434, 17.546]]}, "structure_relaxed_in_r2scan": {"lattice_angstrom": [[-5.035, 5.035, 0.0], [-2.518, -7.553, 0.0], [-0.024, 4.418, 29.933]], "species": ["Ge", "Pt", "Ge", "Pt", "Ge", "Pt", "Pt", "Pt", "Pt", "Pt", "Ge", "C", "C", "C", "C", "C", "C", "C", "C", "C", "C", "C", "C", "C", "C", "C", "C", "C", "C", "C", "C", "C", "C", "C", "C", "C", "C", "C", "C", "C", "C", "C", "C", "C", "C", "C", "C", "C", "C", "C", "C", "C", "C", "C", "C", "C", "C", "C", "C", "C", "C", "C", "C", "C", "C", "C", "C", "C", "C", "C", "C", "C", "C", "C", "C", "C", "C", "C", "C", "C", "C", "C", "C", "C", "C", "C", "C", "C", "C", "C", "C", "C", "C", "C", "C", "C", "C", "C", "C", "C", "C", "C", "C", "C", "C", "C", "C", "C", "C", "C", "C", "C", "C", "C", "C", "C", "C", "C", "C", "C", "C", "C", "C", "C", "C", "C", "C", "C", "C", "C", "C", "C", "C", "C", "C", "C", "C", "C", "C", "C", "C", "C", "C", "C", "C", "C", "C", "C", "C", "C", "C", "C", "C", "C", "C", "C", "C", "C", "C", "C", "C", "C", "C", "Ge", "Pt", "Pt", "Pt", "Ge", "Pt", "Ge", "Pt", "Pt", "Pt", "Pt", "Ge", "Pt", "Ge", "Ge", "Pt", "Pt", "Pt", "Pt", "Pt", "Ge", "Pt", "Ge", "Ge", "Pt", "Pt", "Pt", "Pt"], "cartesian_positions_angstrom": [[-6.644, -1.752, -11.723], [-5.012, -4.963, -11.917], [-3.401, 0.167, -11.748], [-5.502, 2.654, -11.473], [-3.215, -3.697, -10.751], [-6.292, -3.356, -9.979], [-6.302, 0.108, -10.011], [-3.854, -1.544, -9.564], [-3.773, -5.898, -9.518], [-3.83, 1.318, -9.585], [-1.353, -1.547, -9.369], [-1.253, 0.034, -8.094], [-3.79, -0.022, -8.054], [-6.295, 0.503, -7.978], [-3.778, -2.916, -7.928], [-6.299, -3.048, -7.94], [-3.773, -4.629, -7.911], [-1.261, -2.89, -7.885], [-3.778, 2.89, -7.888], [-2.516, 0.003, -7.219], [-5.052, 4.984, -7.207], [-5.031, 0.054, -7.186], [-2.506, -4.933, -7.13], [-5.044, -2.622, -7.134], [-2.528, -2.604, -7.08], [-5.025, -4.954, -7.094], [-5.04, 2.516, -7.08], [-2.494, -6.282, -6.319], [-5.058, -1.272, -6.316], [-2.529, -1.275, -6.276], [-2.508, 1.278, -6.283], [-4.972, 1.264, -6.204], [-5.104, 3.772, -6.203], [-2.514, -3.78, -6.127], [-5.04, -3.778, -6.128], [-6.294, -1.26, -5.392], [-3.787, -1.264, -5.387], [-3.766, -6.29, -5.39], [-1.291, -1.259, -5.336], [-3.748, 1.258, -5.34], [-6.321, -3.773, -5.312], [-6.269, 1.256, -5.311], [-3.778, -3.778, -5.281], [-6.285, -0.008, -4.456], [-3.77, -0.006, -4.465], [-1.265, 0.007, -4.465], [-6.304, -2.51, -4.456], [-3.78, -2.512, -4.442], [-3.773, -5.043, -4.443], [-3.777, 2.516, -4.441], [-1.258, -2.52, -4.439], [-2.518, -5.036, -3.561], [-2.518, -2.518, -3.561], [-2.518, 0.0, -3.561], [-5.036, -2.518, -3.561], [-5.036, 0.0, -3.561], [-5.036, 2.518, -3.561], [-2.518, -7.553, -3.561], [-5.036, -5.036, -3.561], [-2.518, -3.777, -2.67], [-2.518, -1.259, -2.67], [-2.518, 1.259, -2.67], [-5.036, -1.259, -2.67], [-5.036, 1.259, -2.67], [-5.036, 3.777, -2.67], [-2.518, -6.294, -2.67], [-5.036, -3.777, -2.67], [-6.294, -1.259, -1.78], [-6.294, 1.259, -1.78], [-1.259, -1.259, -1.78], [-3.777, -3.777, -1.78], [-3.777, -1.259, -1.78], [-3.777, 1.259, -1.78], [-6.294, -3.777, -1.78], [-1.259, 1.259, -1.78], [-6.294, 0.0, -0.89], [-1.259, -2.518, -0.89], [-1.259, 0.0, -0.89], [-3.777, -2.518, -0.89], [-3.777, 0.0, -0.89], [-3.777, 2.518, -0.89], [-6.294, -2.518, -0.89], [-3.777, -5.036, -0.89], [-5.036, -2.518, 0.0], [-5.036, 0.0, 0.0], [-5.036, 2.518, 0.0], [-2.518, -5.036, 0.0], [-2.518, -2.518, 0.0], [-2.518, 0.0, 0.0], [-5.036, -5.036, 0.0], [-2.518, -7.553, 0.0], [-5.036, -1.259, 0.89], [-5.036, 1.259, 0.89], [-5.036, 3.777, 0.89], [-2.518, -3.777, 0.89], [-2.518, -1.259, 0.89], [-2.518, 1.259, 0.89], [-5.036, -3.777, 0.89], [-2.518, -6.294, 0.89], [-3.777, -3.777, 1.78], [-3.777, -1.259, 1.78], [-3.777, 1.259, 1.78], [-6.294, -1.259, 1.78], [-6.294, 1.259, 1.78], [-1.259, -1.259, 1.78], [-1.259, 1.259, 1.78], [-6.294, -3.777, 1.78], [-3.777, -2.518, 2.67], [-3.777, 0.0, 2.67], [-3.777, 2.518, 2.67], [-6.294, 0.0, 2.67], [-1.259, -2.518, 2.67], [-1.259, 0.0, 2.67], [-3.777, -5.036, 2.67], [-6.294, -2.518, 2.67], [-2.518, -5.036, 3.561], [-2.518, -2.518, 3.561], [-2.518, 0.0, 3.561], [-5.036, -2.518, 3.561], [-5.036, 0.0, 3.561], [-5.036, 2.518, 3.561], [-2.518, -7.553, 3.561], [-5.036, -5.036, 3.561], [-2.517, -6.293, 4.438], [-5.03, 1.256, 4.442], [-5.032, 3.775, 4.439], [-2.53, -3.773, 4.443], [-5.032, -1.268, 4.455], [-2.525, -1.25, 4.455], [-2.516, 1.266, 4.465], [-5.031, -3.784, 4.466], [-6.296, 1.261, 5.279], [-1.258, -1.234, 5.307], [-6.294, -1.283, 5.312], [-3.772, -6.262, 5.343], [-3.775, 3.741, 5.344], [-3.778, -3.761, 5.391], [-3.779, 1.246, 5.382], [-3.781, -1.251, 5.388], [-1.258, -2.512, 6.128], [-6.298, -0.001, 6.128], [-1.248, 0.065, 6.197], [-6.3, -2.584, 6.2], [-3.762, -5.021, 6.284], [-3.8, 2.496, 6.288], [-3.791, -0.013, 6.316], [-3.763, -2.49, 6.313], [-7.55, -2.521, 7.075], [-2.437, -5.022, 7.09], [-5.125, 2.511, 7.099], [-2.414, -2.51, 7.116], [-5.147, -0.01, 7.13], [-2.456, 0.018, 7.174], [-5.092, -2.534, 7.19], [-2.527, 2.51, 7.234], [-2.134, -6.296, 7.891], [-5.389, 3.786, 7.908], [-5.467, 1.25, 7.928], [-2.03, -1.252, 7.92], [-2.132, -3.77, 7.942], [-5.547, -1.262, 7.957], [-2.515, 1.24, 8.098], [-5.049, -3.773, 8.081], [-3.461, -6.22, 9.42], [-4.01, 3.841, 9.557], [-4.216, 1.244, 9.548], [-3.558, -3.717, 9.575], [-2.833, -1.2, 9.683], [-5.169, -1.277, 9.989], [-1.079, -3.363, 11.178], [-1.112, -0.536, 11.213], [-2.248, -5.575, 11.547], [-2.496, 2.363, 11.524], [-3.407, -2.203, 12.108], [-6.025, -2.739, 12.034], [-4.733, 2.8, 12.947], [-3.036, 0.329, 12.8], [-2.624, -3.88, 13.805], [-5.397, -0.114, 13.444], [-3.502, -6.184, 13.942], [-1.973, -1.435, 14.439], [-5.084, -2.964, 14.364], [-3.525, 1.389, 15.111], [-4.789, 3.601, 15.399], [-6.278, 1.213, 15.899], [-4.343, -0.934, 15.661], [-4.012, -5.28, 16.204], [-6.904, -1.658, 16.194], [-2.106, -0.149, 17.091], [-3.701, -3.003, 17.047], [-4.318, 2.356, 17.62]]}}], "run_times": ["structure search with the learned potential PET-MAD, 2 runs (191 to 224 atoms): 816 to 1,078 s each on 16 vCPUs (AMD EPYC, Intel Xeon).", "r²SCAN relaxation in our DFT code, 2 runs (191 to 224 atoms): 764 to 1,103 s each on 16 vCPUs (Intel Xeon).", "r²SCAN single point in our DFT code (224 atoms): 1,010 s on 16 vCPUs (Intel Xeon).", "r²SCAN single point in our DFT code (191 atoms): 137 s on 16 vCPUs (Intel Xeon)."]}